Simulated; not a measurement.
{"formula": "Sc2RhSi", "space_group": "Amm2", "property": "optical response and colour of a metal", "method": {"name": "r²SCAN", "program": "dft", "known_error": "In our tests on 21 metals, its reflectance near 633 nm missed the measured one by 4 percentage points in the median, but by 19 to 28 in copper, TiN and AuAl₂, and in an earlier test by 38 in VN."}, "notes": ["The spectrum is that of independent particles, without local fields or spin–orbit coupling. The free electrons' damping isn't calculated, but taken as 0.1 eV. The transitions between bands are smeared by 0.1 eV, and their lifetimes, which would smooth peaks and dips, are left out.", "A reflectance is a flat surface's at normal incidence, and the colour is that of its mirror reflection in daylight. They and ε are means over polarisations. The film is free-standing and has that mean ε, and the sunlight is AM1.5G. The sphere is far smaller than the wavelength, and a value for a range is a mean over photon energy.", "The lowest plasmon is taken as the first energy at which ε₁ rises through zero with an ε₂ under 2, or under 5 if that zero is sharp. The strongest peak of energy loss can lie far higher. Over 8 eV ε₁ often grazes zero, so the plasmon can be many eV wide, and another zero could have counted. Its energy hasn't been tested against measurement."], "caution": "The crystal's structure or ground state is in some doubt; see the notes after the results.", "structure": {"cell": {"a": 4.184, "b": 3.381, "c": 10.178}, "sites": [["Sc", "2a", 0, 0, 0], ["Sc", "2b", 0.5, 0, 0.2924], ["Rh", "2a", 0, 0, 0.7206], ["Si", "2b", 0.5, 0, 0.5735]], "relaxed_in": "r²SCAN", "starting_structure": "a guess, made by putting other elements into a known structure and scaling its cell"}, "values": {"unscreened_plasma_energy_of_free_electrons_eV": 3.25, "least_unscreened_plasma_energy_over_polarisations_eV": 2.3, "polarisation_of_plasmon_and_onset": "along b", "lowest_plasmon_eV": 14.71, "interband_onset_eV": null, "reflectance_percent": {"450 nm": 45, "550 nm": 53, "633 nm": 56, "650 nm": 57}, "permittivity_at_633_nm": {"ε1": -1.7, "ε2": 17}, "interband_ε2": {"0.5 eV": 63, "0.75 eV": 39, "1 eV": 41, "1.25 eV": 34, "1.5 eV": 24, "2 eV": 16, "3 eV": 14, "5 eV": 8.4}, "plasmonic_quality_−ε1/ε2_at_633_nm": 0.1, "colour_CIELAB": {"L*": 77, "a*": 1, "b*": 6, "C*": 6}, "sunlight_absorbed_by_an_opaque_piece_percent": 42, "daylight_through_a_10_nm_film_percent": 28, "width_of_hyperbolic_range_eV": 0.0, "absorption_of_a_small_sphere_in_water_um2_per_um3": {"400 to 700 nm": 17, "700 to 1350 nm": 4.8}, "mean_interband_ε2_from_800_to_2500_nm": 39}, "ground_state": {"method": "r²SCAN", "program": "dft", "energy_above_hull_meV_per_atom": 118, "magnetic_order": "none"}, "notes_on_the_results": {"notes": ["The free electrons' plasma energy is 3.25 eV (2.7 along a, 4.4 along b and 2.3 along c). The plasmon is given for light polarised along b, where the crystal conducts best. That polarisation's ε₁ first rises through zero at 2.71 eV, but with an ε₂ of 9.7 that is too damped to count as a plasmon. The lowest zero that is sharp, or has little loss, is the plasmon at 14.71 eV.", "For light polarised along b, the ε₂ of the transitions between bands is already over 1 at 0.3 eV, the lowest energy that is looked at, so no onset is given. A clear window, in which it stays under 1 just above the plasmon, is looked for only where the plasmon lies under 5 eV.", "At 633 nm, by axis, ε is −0.92 + 19i along a, −9.3 + 13i along b and 5.1 + 19i along c. Depending on the polarisation, it reflects 53% along a, 65% along b and 50% along c, a contrast of 15 points.", "The absorption of a small sphere of it in water has no strong, clear peak between 0.5 and 5 eV, but rises to 61 μm² per μm³ by 5 eV. The sphere's plasmon needs ε₁ near −3.5 and a small ε₂.", "From 1.29 eV to 2.70 eV, ε₁ is negative for one polarisation and positive for another, and that is the widest of several such stretches. But to count as hyperbolic it has to be larger in size than ε₂ in both, and no such range is 0.05 eV wide. Within that stretch it comes nearest at 2.00 eV, where ε is −0.15 + 18i along a, −8.5 + 12i along b and 5.3 + 20i along c.", "The remaining notes are on the crystal's structure and ground state.", "The crystal's relaxation moved far from the starting structure."]}, "run_times": {"this_property": ["r²SCAN single point with independent-particle optics (4 atoms, 756 k-points, 378-point k-mesh for the optics, 59 bands, k·p interpolation between the k-points): 31 s on 4 vCPUs (AMD EPYC)."]}}